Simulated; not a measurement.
{"formula": "Eu2Cr2O7", "space_group": "C2/m", "property": "Mössbauer parameters", "of": {"nucleus": "151Eu"}, "method": {"name": "r²SCAN", "program": "dft", "known_error": "In our tests its isomer shifts missed 26 measured ones by 1.3 mm/s on average, of a range of 14."}, "notes": ["The parameters are for atoms at rest. Velocities are for the γ ray of 21.54 keV. They are calculated without the U, on the structure and in the magnetic order that r²SCAN+U gave. The coupling is eQVzz, for the ground level's tabulated quadrupole moment Q of +903 mb (Stone, IAEA, INDC(NDS)-0833, 2021).", "The isomer shift is against EuF₃, from the density at the nucleus by a straight line that is fitted to the measured shifts of 26 sites. It spreads the shifts of Eu(II) about half as widely again as they are measured. For Eu(III) it has held only in oxides and a fluoride. Beside Cl and Br, r²SCAN left that ion partly divalent, and its shift 4 mm/s too low. We haven't compared this nucleus's calculated couplings with measured ones.", "Spin–orbit coupling is left out, which can move the gradients at and beside Eu. In our tests it moved some heavy elements' by next to nothing, and Bi's in Bi₂Se₃ by over half.", "The gradients are those of the magnetic state, whose order, uneven filling of the orbitals or slight distortion can give a site a gradient or an asymmetry that the structure's symmetry forbids.", "In a metal, Eu that is really trivalent or of intermediate valence can come out too nearly divalent, with a shift that is several mm/s too low.", "The remaining notes are on the crystal's structure and ground state.", "r²SCAN can make the volume of a compound of divalent Eu 5% too small. It also binds trivalent Eu too weakly, by about 0.6 eV for each Eu atom beyond its usual error, in our test against measurement.", "r²SCAN+U can choose the wrong magnetic order, or give one to a crystal that really has none."], "caution": "The crystal's structure or ground state is in some doubt; see the notes after the results.", "structure": {"cell": {"a": 7.256, "b": 9.51, "c": 4.947, "beta": 102.26}, "sites": [["Eu", "4g", 0, 0.3052, 0], ["Cr", "4i", 0.2232, 0, 0.4098], ["O", "2c", 0, 0, 0.5], ["O", "4i", 0.3875, 0, 0.7195], ["O", "8j", 0.2378, 0.1502, 0.2175]], "relaxed_in": "r²SCAN+U (U = 1 eV on Cr)", "starting_structure": "a calculated one from the Alexandria database"}, "values": {"sites": {"Eu": {"isomer_shift_mm_per_s": -4.2, "quadrupole_coupling_mm_per_s": null}}}, "ground_state": {"method": "r²SCAN+U", "program": "dft", "energy_above_hull_meV_per_atom": 125, "magnetic_order": "ferromagnetic"}, "notes_on_the_results": {"notes": ["At Eu the calculation gives a quadrupole coupling eQVzz of +20.88 mm/s, from Vzz = +16.6 along c and η = 0.51, with Vzz in 10²¹ V/m².", "No quadrupole coupling is given as a value, since the f shell isn't half full, and this calculation can't be relied on for which of its orbitals are filled.", "No hyperfine field is given, since in our tests at Eu and Gd its contact part was 3 to 8 times the whole measured field.", "The remaining notes are on the crystal's structure and ground state.", "Another structure of this formula, one built by analogy in space group I4_1/a, lies 55 meV per atom below the crystal.", "Its Eu has a moment of about 6 μB, which marks it as trivalent, or nearly so. The real trivalent ion has no moment in its ground state, since its orbital moment, which is left out here, cancels its spin. r²SCAN+U also puts its one empty majority-spin 4f level at or just above the Fermi level, which closes any real gap or makes it far too narrow.", "The electrons with a U may settle in several states, and this is the lowest that a search found in this cell.", "r²SCAN puts europium's filled 4f states too high, which often closes a gap, and then makes its magnetic order unreliable. In that functional the crystal's electrons nearly fill whole bands, so the real one may well be a semiconductor."]}, "run_times": {"this_property": ["r²SCAN single point (11 atoms, 60 k-points, spin-polarised): 61 s on 4 vCPUs (Intel Xeon).", "r²SCAN single point (11 atoms, 540 k-points, spin-polarised): 92 s on 16 vCPUs (Intel Xeon).", "r²SCAN single point with electric field gradients, 2 runs (11 atoms, spin-polarised): 1.8 min (540 k-points) and 4.0 min (1,296 k-points) on 16 vCPUs (Intel Xeon).", "Together these used 2.0 vCPU-hours."]}}